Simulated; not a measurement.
{"formula": "AgIn", "space_group": "P-6m2", "property": "Bader charges", "method": {"name": "r²SCAN, with Bader's analysis of the density", "program": "our DFT code", "known_error": "In our tests on over 100 crystals, our DFT code's and VASP's mean charges of an element differed by 0.01 e in the median, and by about 0.3 e at most, in perchlorates, where our DFT code's match a calculation with all the electrons."}, "notes": ["A Bader charge is not an oxidation state: in a salt it's usually smaller, and in an alloy it also counts how the atoms share the space.", "Our own script averages the atoms' charges, and gives any maximum of the density on a bond between two like atoms of a non-metal or metalloid to those atoms.", "Electrons between the atoms, as in an electride, count as an atom's unless the density has a maximum there."], "structure": {"cell": {"a": 3.21, "c": 4.607}, "sites": [["Ag", "1a", 0, 0, 0], ["In", "1d", "1/3", "2/3", 0.5]], "relaxed_in": "r²SCAN", "starting_structure": "a calculated one from the Alexandria database"}, "values": {"mean_charges_e": {"Ag": -0.2, "In": 0.2}, "mean_basin_volumes_Å3": {"Ag": 20.2, "In": 20.9}}, "ground_state": {"method": "r²SCAN", "program": "our DFT code", "energy_above_hull_meV_per_atom": 71, "magnetic_order": "none"}, "notes_on_the_results": {"notes": ["The remaining notes are on the crystal's structure and ground state.", "Another structure of this formula, one from Alexandria in space group Pnma, lies 36 meV per atom below the crystal."]}, "run_times": {"this_property": ["Our DFT code, r²SCAN single point with Bader charges (2 atoms, 6,615 k-points): 20 s on 4 vCPUs (Intel Xeon)."]}}